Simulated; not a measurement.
{"formula": "Zr3WN6", "space_group": "Cmc2_1", "property": "elastic stiffness", "method": {"name": "r²SCAN, from the stresses under strains of about 1% with the atoms relaxed, at 0 K", "program": "dft", "known_error": "In our tests of r²SCAN on semiconductors and insulators without moments, the bulk modulus was typically 6% from the measured one (167 crystals), and the shear modulus 4%, mostly too high (57)."}, "notes": ["The constants are the independent ones, in Voigt's notation, with x along a and y in the plane of a and b.", "The first three moduli are a polycrystal's, as Hill's means of Reuss's and Voigt's bounds, and they give the sound speeds and the Debye temperature. The hydrostatic bulk modulus is a single crystal's, in the limit of zero pressure. The minimum conductivity is Cahill's estimate of what vibrations alone would carry in the same solid fully disordered, at high temperature, and isn't the crystal's.", "An elastically stable crystal can still have unstable vibrations.", "The values leave out spin–orbit coupling.", "The remaining notes are on the crystal's structure and ground state.", "The gap in r²SCAN is typically 20 to 30% too narrow, by our tests."], "values": {"bulk_modulus_GPa": 188, "shear_modulus_GPa": 81.1, "young_modulus_GPa": 213, "poisson_ratio": 0.31, "elastically_stable": true, "elastic_constants_GPa": {"C11": 384, "C12": 93.6, "C13": 105, "C22": 289, "C23": 107, "C33": 437, "C44": 51.1, "C55": 61.0, "C66": 61.5}, "density_g_per_cm3": 7.2, "hydrostatic_bulk_modulus_GPa": 185, "bulk_modulus_bounds_GPa": [185, 191], "shear_modulus_bounds_GPa": [73.9, 88.4], "universal_anisotropy_index": 1.0, "bulk_over_shear_modulus": 2.32, "young_moduli_along_x_y_z_GPa": [341, 250, 383], "linear_compressibilities_along_x_y_z_per_TPa": [1.65, 2.44, 1.29], "longitudinal_sound_speed_km_per_s": 6.42, "transverse_sound_speed_km_per_s": 3.36, "mean_sound_speed_km_per_s": 3.76, "debye_temperature_K": 482, "minimum_lattice_thermal_conductivity_W_per_m_K": 1.4}, "structure": {"cell": {"a": 8.592, "b": 10.934, "c": 5.321}, "sites": [["Zr", "4a", 0, 0.0951, 0], ["Zr", "8b", 0.1953, 0.4041, 0.0538], ["W", "4a", 0, 0.299, 0.5816], ["N", "4a", 0, 0.2875, 0.2274], ["N", "4a", 0, 0.4568, 0.7186], ["N", "8b", 0.1616, 0.019, 0.2777], ["N", "8b", 0.1631, 0.2299, 0.7531]], "relaxed_in": "r²SCAN", "starting_structure": "a calculated one from the Alexandria database"}, "ground_state": {"method": "r²SCAN", "program": "dft", "energy_above_hull_meV_per_atom": 0, "magnetic_order": "none"}, "run_times": {"this_property": ["r²SCAN relaxation in a fixed cell for the elastic constants, 7 runs (20 atoms, 90 k-points): from 10 s (1 step) to 38 s (6 steps) on 16 vCPUs (AMD EPYC), summing to 3.4 min."]}}